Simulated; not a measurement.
{"formula": "PbTe2", "space_group": "Pnnm", "property": "point defect", "of": {"defect": "Te vacancy"}, "method": {"name": "r²SCAN+rVV10 supercell at one k-point, searched from several starting structures in PBEsol, corrected for its size, and set against HSE06's band edges", "program": "VASP 6.6.1, with our DFT code for the band edges and the permittivity, and pydefect 0.10.1 for the correction", "known_error": "Seven anion vacancies' levels were 0.6 eV from measured ones on average; formation energies were 0.5 eV off for Schottky and Frenkel pairs, nearly all in halides, and a like calculation of neutral oxygen vacancies was 0.8 eV off."}, "notes": ["The remaining notes are on the crystal's structure and ground state.", "Without spin–orbit coupling, the gap in r²SCAN+rVV10 of a compound of Pb, Bi or Po can be far wider than the real one, as it is in PbTe and Bi₂Te₃.", "With spin–orbit coupling a gap in r²SCAN+rVV10 is usually too narrow, so it needn't be nearer the real one than the gap without."], "caution": "Some of these results are doubtful; see the notes after them.", "structure": {"cell": {"a": 6.124, "b": 7.969, "c": 4.711}, "sites": [["Pb", "2a", 0, 0, 0], ["Te", "4g", 0.1666, 0.3838, 0]], "relaxed_in": "r²SCAN+rVV10", "starting_structure": "a calculated one from the Alexandria database"}, "values": {"stable_charges": null, "transition_levels": null, "formation_energy_with_fermi_level_at_valence_band_top_eV": null, "formation_energy_with_fermi_level_in_mid_gap_eV": null}, "ground_state": {"method": "r²SCAN+rVV10", "program": "our DFT code", "energy_above_hull_meV_per_atom": 108, "magnetic_order": "none"}, "notes_on_the_results": {"notes": ["Charges from +4 to 0 were calculated, in a supercell of 48 atoms whose images lie 12.3 Å apart. There, at one mean-value k-point, away from Γ, VASP relaxed nine defect structures with PBEsol, and then, with r²SCAN+rVV10, the best at each charge that the defect held. A relaxation stops, often at its first step in the second functional, once it is predicted to gain under 4 meV more in the first or 8 meV in the second, and that gain is counted. One that runs out of steps may have up to 50 meV left. The size correction (after Kumagai and Oba) uses a static permittivity taken as 23 to 40 by axis. In our DFT code's perturbation theory with r²SCAN a polar vibration is too near zero in frequency to fix the permittivity, and that vibration is taken as real and very soft.", "The band edges are HSE06's, by our DFT code, 0.6 eV apart. Aligned by the mean electrostatic potential, HSE06's valence-band top lies 0.11 eV below r²SCAN+rVV10's, and its conduction-band bottom 0.18 eV above r²SCAN+rVV10's, whose gap is 0.36 eV with the supercell's settings. Spin–orbit coupling is left out, and may narrow that gap by up to about 1 eV. Unless it is said below, a deep level stays put while those edges move, so its depth changes by that edge's shift.", "The defect's levels aren't settled, since at a charge of +2 and 0 the whole cell rearranged. Started from the same rearrangement, the perfect supercell falls by 1.50 eV in PBEsol, so at the search's rough settings the crystal itself isn't stable.", "These further numbers aren't settled. States at a charge of +2 and 0 aren't counted, since the whole cell rearranged. If they are counted, then by r²SCAN+rVV10's own states, at +2 and 0, the charge is 0 throughout the gap, and the uncounted state at a charge of +2 misses being stable by 0.81 eV. A carrier in a wide orbital is counted from its band edge there, and moves with it from r²SCAN to HSE06. The energy of so spread a hole depends on the cell. At its one k-point, the perfect crystal's highest filled level lies 0.08 eV below the valence-band top. A rearranged cell's energy may include the 1.50 eV that the perfect supercell gains too. The formation energy in mid-gap is then −0.71 eV, under the conditions of growth that favour the defect most.", "The remaining notes are on the crystal's structure and ground state.", "Another structure of this formula, one built by analogy with a form of PbSe₂, in space group I4/mcm, lies 58 meV per atom below the crystal."]}, "run_times": {"this_property": ["Our DFT code, r²SCAN single point, 2 runs (6 atoms): 6 s (54 k-points) and 9 s (168 k-points) on 4 vCPUs (AMD EPYC).", "Our DFT code, r²SCAN single point with band energies, 3 runs (6 atoms, 96 k-points): from 11 s (bands at 49 k-points) to 18 s (bands at 117 k-points) on 4 vCPUs (AMD EPYC), summing to 42 s.", "Our DFT code, HSE06 single point with band energies (6 atoms, 90 k-points, bands at 9 k-points): 86 s on 16 vCPUs (AMD EPYC).", "Our DFT code, r²SCAN single point with band energies (6 atoms, 72 k-points, bands at 4 k-points): 8 s on 4 vCPUs (Intel Xeon).", "Our DFT code, r²SCAN DFPT Γ-point phonons, permittivity and Born charges with their ground state (6 atoms, 168 k-points, further k-points of its own for the field's response): 81 s on 16 vCPUs (Intel Xeon).", "Our DFT code, r²SCAN DFPT Γ-point phonons with their ground state (6 atoms, 630 k-points): 1.8 min on 16 vCPUs (Intel Xeon).", "pydefect, finite-size charge corrections, 7 runs: 1 to 2 s each on 4 vCPUs (AMD EPYC), summing to 10 s.", "Its runs, timed or not, include those on the perfect crystal, and any on an element, but not those behind its hull of competing phases."]}}